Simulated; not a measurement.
{"formula": "K2LiAlP2", "space_group": "Ibam", "property": "point defect", "of": {"defect": "P vacancy"}, "method": {"name": "DD-RSH-CAM supercell at one k-point, with the atoms held where r²SCAN left them after a search in PBEsol, and corrected for its size", "program": "VASP 6.6.1, with our DFT code for the band gap and the permittivities, and pydefect 0.10.1 for the correction", "known_error": "Seven anion vacancies' levels were 0.2 eV from measured ones on average."}, "notes": ["Charges from +3 to −3 were calculated, in a supercell of 60 atoms whose images lie 12.1 Å apart. There, at one mean-value k-point, away from Γ, VASP relaxed 19 defect structures with PBEsol, and then, with r²SCAN, the best at each charge that the defect held. A relaxation stops, often at its first step in the second functional, once it is predicted to gain under 4 meV more in the first or 8 meV in the second, and that gain is counted. One that runs out of steps may have up to 50 meV left. The size correction (after Kumagai and Oba) uses a static permittivity of 8.3 to 11.1 by axis.", "Each charge's spin was chosen at a k-point that splits degenerate levels, and in PBEsol unless another came close there, so a higher one may be the true one.", "The remaining notes are on the crystal's structure and ground state.", "The gap in r²SCAN is typically 20 to 30% too narrow, by our tests."], "caution": "Some of these results are doubtful; see the notes after them.", "values": {"host_band_gap_eV": 3.12, "stable_charges": [3, 2, 1, 0, -1], "further_charges_may_be_stable": true, "transition_levels": [{"charges": "+3/+2", "above_valence_band_eV": 0.13, "below_conduction_band_eV": 2.99}, {"charges": "+2/+1", "above_valence_band_eV": 0.61, "below_conduction_band_eV": 2.5}, {"charges": "+1/0", "above_valence_band_eV": 2.08, "below_conduction_band_eV": 1.03}, {"charges": "0/-1", "above_valence_band_eV": 2.85, "below_conduction_band_eV": 0.26}]}, "structure": {"cell": {"a": 6.145, "b": 14.741, "c": 6.092}, "sites": [["K", "8j", 0.2265, 0.1741, 0], ["Li", "4a", 0, 0, 0.25], ["Al", "4b", 0.5, 0, 0.25], ["P", "8j", 0.2207, 0.4114, 0]], "relaxed_in": "r²SCAN", "starting_structure": "a calculated one from the Materials Project"}, "ground_state": {"method": "r²SCAN", "program": "our DFT code", "energy_above_hull_meV_per_atom": 0, "magnetic_order": "none"}, "notes_on_the_results": {"notes": ["VASP then ran DD-RSH-CAM on six of the defect's structures and on the perfect cell, with the atoms held. Those are the states that were stable in r²SCAN or might become so, and the hybrid hasn't tested any other charge. The valence-band top is the perfect cell's highest level, moved by r²SCAN's step from its k-point to the true top, and the gap of 3.1 eV is DD-RSH-CAM's by our DFT code. DD-RSH-CAM's share of exact exchange falls from 100% at short range to 19% at long range, which is the inverse of the crystal's electronic permittivity, and is half way between at 0.4 Å.", "A charge of −2 isn't counted, since its last carriers may belong to the host, and stay near the defect only in so small a cell. But it may be a real state of the defect.", "As the Fermi level rises through the gap, the defect's charge seems to go from +3 to +2, then +1, then 0, then −1, then −2. (+3/+2) lies 0.13 eV above the valence-band top and 2.99 eV below the conduction-band bottom. (+2/+1) lies 0.61 eV above the valence-band top and 2.50 eV below the conduction-band bottom. (+1/0) lies 2.08 eV above the valence-band top and 1.03 eV below the conduction-band bottom. (0/−1) lies 2.85 eV above the valence-band top and 0.26 eV below the conduction-band bottom. (−1/−2) isn't settled, and came out 3.08 eV above the valence-band top and 0.04 eV below the conduction-band bottom.", "Counting from the valence-band top, the study from r²SCAN's energies, in HSE06's gap of 2.6 eV, has (+2/+1) at 0.38 eV; (+1/0) at 1.85 eV; (0/−1) at 2.59 eV. That puts (+2/+1) 2.27 eV, (+1/0) 0.79 eV and (0/−1) 0.05 eV below HSE06's conduction-band bottom.", "At a charge of +3, its 2 nearest Al (at first 2.42 Å away) move about 0.4 Å outwards, and its 2 nearest Li (at first 2.64 Å away) move about 0.35 Å outwards. At a charge of +2, with one unpaired electron and 59% of the atoms' spin on five P and two Al, its 2 nearest Al (at first 2.42 Å away) move about 0.2 Å outwards, and its 2 nearest Li (at first 2.64 Å away) move about 0.25 Å outwards. At a charge of +1, its 2 nearest Al (at first 2.42 Å away) move by under 0.05 Å on average, and its 2 nearest Li (at first 2.64 Å away) move about 0.15 Å outwards. At a charge of 0, with one unpaired electron and 63% of the atoms' spin on four K, its 2 nearest Al (at first 2.42 Å away) move by under 0.05 Å on average, and its 2 nearest Li (at first 2.64 Å away) move about 0.1 Å outwards. At a charge of −1, with two unpaired electrons and 57% of the atoms' spin on four K and two Al, its 2 nearest Al (at first 2.42 Å away) move about 0.05 Å inwards, and its 2 nearest Li (at first 2.64 Å away) move about 0.05 Å outwards.", "That near the valence-band top, and at so high a charge, (+3/+2) may not lie in the gap at all, given the error of the correction for the cell's size. That near the conduction-band bottom, and at so high a charge, (−1/−2) may not lie in the gap at all, given the error of the correction for the cell's size."]}, "run_times": {"this_property": ["Our DFT code, r²SCAN DFPT permittivity and Born charges with their ground state (12 atoms, 64 k-points, further k-points of its own for the field's response): 10 s on 16 vCPUs (AMD EPYC).", "Our DFT code, RPA@r²SCAN dielectric matrix at one q-point with its ground state (12 atoms, 4 k-points, 1,151 empty bands, 150 eV screening cutoff): 56 s on 16 vCPUs (Intel Xeon).", "Our DFT code, DD-RSH-CAM single point (12 atoms, 32 k-points): 65 s on 16 vCPUs (Intel Xeon).", "Our DFT code, DD-RSH-CAM's screened stand-in single point with band energies (12 atoms, 32 k-points, bands at 8 k-points): 1.7 min on 16 vCPUs (Intel Xeon).", "Our DFT code, r²SCAN single point (12 atoms, 32 k-points): 4 s on 4 vCPUs (AMD EPYC).", "Our DFT code, HSE06 single point with band energies (12 atoms, 32 k-points, bands at 8 k-points): 2.7 min on 16 vCPUs (Intel Xeon).", "Our DFT code, r²SCAN single point with band energies (12 atoms, 64 k-points, bands at 4 k-points): 10 s on 4 vCPUs (Intel Xeon).", "Our DFT code, r²SCAN DFPT Γ-point phonons, permittivity and Born charges with their ground state (12 atoms, 64 k-points, further k-points of its own for the field's response): 33 s on 4 vCPUs (AMD EPYC).", "pydefect, finite-size charge corrections, 27 runs: 1 to 4 s each on 4 vCPUs, summing to 62 s.", "Its runs, timed or not, include those on the perfect crystal, and the semilocal search for the defect's structures."]}}